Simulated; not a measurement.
{"formula": "Cr2GeC", "space_group": "P6_3/mmc", "property": "the elastic constants, and the bulk, shear and Young's moduli", "method": {"name": "small strains, starting from the crystal as relaxed in r²SCAN+rVV10", "program": "our DFT code", "run_in": "r²SCAN+rVV10", "as_run": ["Our DFT code strained the relaxed crystal, in r²SCAN+rVV10."], "in_general": "The cell is strained slightly along each independent direction, its atoms are relaxed, and the elastic constants are read from the stresses, in the ground state's own method and magnetic order. The moduli are Hill's means for a dense polycrystal at 0 K. They say how a perfect crystal gives at first, and nothing of when it yields or breaks. Our DFT code, VASP or ABINIT gives the forces and stresses, and our own scripts fit the constants to them. Outside our DFT code they also relax the atoms, and they correct VASP's stress for its cutoff."}, "notes": ["Our DFT code strained the relaxed crystal, in r²SCAN+rVV10."], "caution": "Some of these results are doubtful; see the notes after them.", "structure": {"cell": {"a": 2.998, "c": 11.926}, "sites": [["Cr", "4f", "1/3", "2/3", 0.5866], ["Ge", "2c", "1/3", "2/3", 0.25], ["C", "2a", 0, 0, 0]], "relaxed_in": "r²SCAN+rVV10", "starting_structure": "a calculated one from the Materials Project"}, "values": {"bulk_modulus_in_GPa": null, "shear_modulus_in_GPa": null, "Young's_modulus_in_GPa": null}, "notes_on_the_results": {"notes": ["Stiffness: a strain of about 2% moves atoms by up to 0.07 Å, which gains up to 8 meV per atom, so the crystal is unstable or nearly so, and there are no reliable elastic constants.", "A linear fit to the stresses all the same gives, in GPa, C₁₁ = 262, C₁₂ = 139, C₁₃ = 82.4, C₃₃ = 276, C₄₄ = 103 (atoms relaxed under strains of about 2%, x along a and y in the plane of a and b). Hill's mean of those gives a bulk modulus of 156 GPa and a shear modulus of 84.0 GPa. These numbers may be far off, and don't count as results."]}, "run_times": {"this_calculation": ["Our DFT code, r²SCAN+rVV10 relaxation in a fixed cell for the elastic constants, 5 runs (8 atoms, 3,174 k-points, spin-polarised): from 76 s (3 steps) to 33 min (12 steps) on 16 vCPUs (AMD EPYC), summing to 57 min.", "Our DFT code, r²SCAN+rVV10 relaxation in a fixed cell for the elastic constants, with its SCF unconverged (8 atoms, 3,174 k-points, spin-polarised, 5 steps): 24 min on 16 vCPUs (AMD EPYC).", "Our DFT code, r²SCAN+rVV10 single point for the elastic constants (8 atoms, 3,174 k-points, spin-polarised): 33 s on 16 vCPUs (AMD EPYC).", "Together these used 22 vCPU-hours."]}}